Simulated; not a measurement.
{"formula": "Mg30CdZnO32", "space_group": "P4/mmm", "property": "pair of antisites", "of": {"defect": "Cd and Mg on each other's sites", "charge": 0}, "method": {"name": "r²SCAN supercell, relaxed in a fixed cell", "program": "dft", "known_error": "It wasn't checked against measurement; in our tests larger cells changed it by up to 0.52 eV, and may change it by more where the two atoms aren't neighbours or leave their sites."}, "notes": ["Two nearby atoms of unlike elements, from among Cd, Mg and Zn, were exchanged in a supercell of 128 atoms that repeats every 12.0 Å, and all atoms were relaxed in the fixed cell.", "Only the neutral defect was calculated, though in a crystal with a gap a charged one may cost less.", "An element's sites are numbered in the order in which the structure lists them.", "The remaining notes are on the crystal's structure and ground state.", "The gap in r²SCAN is typically 20 to 30% too narrow, by our tests."], "values": {"energy_to_exchange_two_nearby_atoms_eV": -0.11}, "structure": {"cell": {"a": 8.461, "c": 8.45}, "sites": [["Mg", "1a", 0, 0, 0], ["Mg", "1b", 0, 0, 0.5], ["Mg", "2e", 0, 0.5, 0.5], ["Mg", "2f", 0, 0.5, 0], ["Mg", "4j", 0.2477, 0.2477, 0], ["Mg", "4k", 0.2499, 0.2499, 0.5], ["Mg", "8s", 0.2498, 0, 0.2503], ["Mg", "8t", 0.2473, 0.5, 0.2526], ["Cd", "1c", 0.5, 0.5, 0], ["Zn", "1d", 0.5, 0.5, 0.5], ["O", "2g", 0, 0, 0.2503], ["O", "2h", 0.5, 0.5, 0.2629], ["O", "4i", 0, 0.5, 0.2514], ["O", "4l", 0.2481, 0, 0], ["O", "4m", 0.2491, 0, 0.5], ["O", "4n", 0.2368, 0.5, 0], ["O", "4o", 0.2441, 0.5, 0.5], ["O", "8r", 0.2505, 0.2505, 0.2498]], "relaxed_in": "r²SCAN", "starting_structure": "a calculated one from the Materials Project"}, "ground_state": {"method": "r²SCAN", "program": "dft", "energy_above_hull_meV_per_atom": 17, "magnetic_order": "none"}, "notes_on_the_results": {"notes": ["The cheapest pair is Cd–Mg7 (5.18 Å), whose exchange takes −0.11 eV. Since that is below zero, the crystal is lower with some atoms exchanged than in this order.", "The mean distance to the atoms that were nearest to each site goes from 2.23 to 2.10 Å with Mg on Cd's site (6 O) and from 2.12 to 2.24 Å with Cd on Mg7's site (6 O).", "The crystal's gap in r²SCAN is 4.31 eV, and the swap leaves no level deep in it, and no free electrons or holes.", "A learned potential (PET-OMat) gave DFT its first guesses, and found no other low minimum by pushing the atoms around this pair, leaving aside any in which it goes back. Also relaxed: Cd–Mg6 (5.18 Å), 0.01 eV higher; Cd–Mg5 (3.02 Å), 0.05 eV higher; Cd–Mg2 (7.32 Å), 0.06 eV higher; Cd–Mg8 (3.02 Å), 0.06 eV higher; Mg7–Zn (5.18 Å), 0.06 eV higher; Mg6–Zn (2.99 Å), 0.06 eV higher; Mg8–Zn (2.99 Å), 0.08 eV higher; Mg5–Zn (5.19 Å), 0.08 eV higher; Mg3–Zn (4.23 Å), 0.08 eV higher; Mg2–Zn (5.98 Å), 0.08 eV higher; Cd–Mg1 (5.98 Å), 0.08 eV higher; Mg1–Zn (7.32 Å), 0.08 eV higher; and 4 more."]}, "run_times": {"this_property": ["The learned potential PET-OMat, relaxations of a supercell with an antisite pair (128 atoms, 17 defect positions): 81 s on 16 vCPUs (AMD EPYC).", "r²SCAN relaxation in a fixed cell, 18 runs (128 atoms, 2×2×2 k-mesh, 4 steps): 27 s to 1.7 min each on 16 vCPUs, summing to 14 min.", "r²SCAN single point, 50 runs: from 12 s (64 atoms, 32 k-points) to 2.5 min (128 atoms, 16 k-points) on 16 vCPUs, summing to 55 min.", "r²SCAN single point (64 atoms, 16 k-points): 34 s on 4 vCPUs (Intel Xeon).", "Together these used 19 vCPU-hours.", "Its runs, timed or not, include those on the perfect crystal."]}}